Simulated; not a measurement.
{"formula": "RbTlMoO4", "space_group": "P2_1/m", "property": "orbital make-up of the electronic states", "method": {"name": "r²SCAN, with Löwdin's projections of the states", "program": "our DFT code", "known_error": "In our tests on 61 crystals, our DFT code and VASP agreed within 0.05 eV on a centre and 1 point on a share nine times in ten, but another choice of orbitals often changes a share by 10 to 60% of itself, and typically moves a centre by 0.1 eV, or by 0.3 for an early metal's d and 0.7 for a metal's p."}, "notes": ["Our DFT code projects the states on free atoms' orbitals, made orthogonal by Löwdin's method, and our own script averages over energy, so counts and shares are approximate.", "A shell's centre is the mean energy of the middle 80% of its filled states, over all its element's atoms, and its marks are the means around their 10% and 90% points. Its count includes its share of the bonds, so a formally empty shell has one too.", "What a shell has below the lowest energy that is counted, as in the 2s bands of N, O and F, is left out, so its count can be short.", "Energies are from the valence-band top, and states are counted down to −12 eV, or −17 for Rb 4p and Tl 6s. A shell may have gaps between its marks, so its centre is a mean and needn't be a level. Weight in a distant band can pull a mark far out, and the centre too.", "The shares of the highest filled and the lowest empty state are means over any states that are degenerate with them. Those within 0.3 eV can differ, since a flatter band nearby can outweigh that state.", "The rest of the states lies in shells that aren't named, such as most elements' outer s, or in no orbital, as between the atoms. Most metals' empty p shells aren't projected on, so their neighbours' counts and shares take in part of that weight.", "These states are calculated without spin–orbit coupling, which would split Rb 4p and Tl 6p.", "The remaining notes are on the crystal's structure and ground state.", "In a wide-gap oxide of Ti, V, Nb, Ta, Mo or W, the gap in r²SCAN is typically 0 to 15% below the measured edge of absorption, by our tests.", "With spin–orbit coupling a gap in r²SCAN is usually too narrow, so it needn't be nearer the real one than the gap without."], "values": {"filled_shells": {"Rb 4p": {"electrons_per_atom": 6.0, "centre_eV": -9.18, "lower_mark_eV": -9.4, "upper_mark_eV": -9.0}, "Tl 6s": {"electrons_per_atom": 1.8, "centre_eV": -3.07, "lower_mark_eV": -5.4, "upper_mark_eV": -0.5}, "Tl 6p": {"electrons_per_atom": 0.6, "centre_eV": -2.78, "lower_mark_eV": -5.1, "upper_mark_eV": -0.9}, "Mo 4d": {"electrons_per_atom": 3.5, "centre_eV": -4.02, "lower_mark_eV": -4.9, "upper_mark_eV": -3.2}, "O 2p": {"electrons_per_atom": 4.8, "centre_eV": -2.36, "lower_mark_eV": -4.4, "upper_mark_eV": -1.1}}, "shares_within_0.3_eV_of_the_valence_band_top_percent": {"O 2p": 50, "Tl 6s": 41, "Tl 6p": 5, "Mo 4d": 2, "the rest": 3}, "shares_within_0.3_eV_of_the_conduction_band_bottom_percent": {"Mo 4d": 38, "Tl 6p": 33, "O 2p": 19, "the rest": 9}, "shares_of_the_highest_filled_state_percent": {"O 2p": 47, "Tl 6s": 46, "Tl 6p": 3, "Mo 4d": 1, "the rest": 2}, "shares_of_the_lowest_empty_state_percent": {"Tl 6p": 39, "Mo 4d": 33, "O 2p": 14, "the rest": 14}}, "structure": {"cell": {"a": 5.221, "b": 6.072, "c": 9.034, "beta": 97.37}, "sites": [["Rb", "2e", 0.127, 0.25, 0.1215], ["Tl", "2e", 0.7775, 0.25, 0.4783], ["Mo", "2e", 0.4504, 0.25, 0.783], ["O", "2e", 0.1166, 0.25, 0.7938], ["O", "2e", 0.6147, 0.25, 0.9649], ["O", "4f", 0.4634, 0.516, 0.3206]], "relaxed_in": "r²SCAN", "starting_structure": "a calculated one from the Alexandria database"}, "ground_state": {"method": "r²SCAN", "program": "our DFT code", "energy_above_hull_meV_per_atom": 14, "magnetic_order": "none"}, "notes_on_the_results": {"notes": ["The highest energy at which Rb 4p holds most of the states is −9.00 eV, and the next band begins 3.45 eV above that."]}, "run_times": {"this_property": ["Our DFT code, r²SCAN single point with density of states (14 atoms, 60 k-points, 693-point k-mesh for the density of states): 33 s on 16 vCPUs (Intel Xeon)."]}}